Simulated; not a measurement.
{"formula": "Mg2NiRh2PdZn2", "space_group": "P-4m2", "property": "optical response and colour of a metal", "method": {"name": "r²SCAN", "program": "dft", "known_error": "In our tests on 21 metals, its reflectance near 633 nm missed the measured one by 4 percentage points in the median, but by 19 to 28 in copper, TiN and AuAl₂, and in an earlier test by 38 in VN."}, "notes": ["The spectrum is that of independent particles, without local fields or spin–orbit coupling. The free electrons' damping isn't calculated, but taken as 0.1 eV. The transitions between bands are smeared by 0.1 eV, and their lifetimes, which would smooth peaks and dips, are left out.", "A reflectance is a flat surface's at normal incidence, and the colour is that of its mirror reflection in daylight. They and ε are means over polarisations. The film is free-standing and has that mean ε, and the sunlight is AM1.5G. The sphere is far smaller than the wavelength, and a value for a range is a mean over photon energy.", "The lowest plasmon is taken as the first energy at which ε₁ rises through zero with an ε₂ under 2, or under 5 if that zero is sharp. The strongest peak of energy loss can lie far higher. Over 8 eV ε₁ often grazes zero, so the plasmon can be many eV wide, and another zero could have counted. Its energy hasn't been tested against measurement."], "structure": {"cell": {"a": 4.259, "c": 6.046}, "sites": [["Mg", "2g", 0, 0.5, 0.2457], ["Ni", "1a", 0, 0, 0], ["Rh", "1b", 0.5, 0.5, 0], ["Rh", "1d", 0, 0, 0.5], ["Pd", "1c", 0.5, 0.5, 0.5], ["Zn", "2g", 0, 0.5, 0.758]], "relaxed_in": "r²SCAN", "starting_structure": "a calculated one from the Open Quantum Materials Database"}, "values": {"unscreened_plasma_energy_of_free_electrons_eV": 5.32, "least_unscreened_plasma_energy_over_polarisations_eV": 5.23, "polarisation_of_plasmon_and_onset": "none, as they are those of the mean ε", "lowest_plasmon_eV": 13.35, "interband_onset_eV": null, "reflectance_percent": {"450 nm": 53, "550 nm": 56, "633 nm": 59, "650 nm": 59}, "permittivity_at_633_nm": {"ε1": -5.1, "ε2": 19}, "interband_ε2": {"0.5 eV": 21, "0.75 eV": 23, "1 eV": 25, "1.25 eV": 26, "1.5 eV": 23, "2 eV": 18, "3 eV": 9.8, "5 eV": 6.2}, "plasmonic_quality_−ε1/ε2_at_633_nm": 0.27, "colour_CIELAB": {"L*": 80, "a*": 0, "b*": 3, "C*": 3}, "sunlight_absorbed_by_an_opaque_piece_percent": 40, "daylight_through_a_10_nm_film_percent": 27, "width_of_hyperbolic_range_eV": 0.0, "absorption_of_a_small_sphere_in_water_um2_per_um3": {"400 to 700 nm": 20, "700 to 1350 nm": 5.8}, "mean_interband_ε2_from_800_to_2500_nm": 24}, "ground_state": {"method": "r²SCAN", "program": "dft", "energy_above_hull_meV_per_atom": 35, "magnetic_order": "none"}, "notes_on_the_results": {"notes": ["The free electrons' plasma energy is 5.32 eV (5.4 across c and 5.2 along c). The mean ε₁ first rises through zero at 4.26 eV, but with an ε₂ of 6.8 that is too damped to count as a plasmon. The lowest zero that is sharp, or has little loss, is the plasmon at 13.35 eV.", "Up to 8 eV, the mean ε₂ of the transitions between bands has a local peak of 27 at 1.2 eV. It is already over 1 at 0.3 eV, the lowest energy that is looked at, so no onset is given. A clear window, in which it stays under 1 just above the plasmon, is looked for only where the plasmon lies under 5 eV.", "At 633 nm, depending on the polarisation, it reflects 58% across c and 60% along c, a contrast of 2 points.", "The absorption of a small sphere of it in water has no strong, clear peak between 0.5 and 5 eV, but rises to 78 μm² per μm³ by 5 eV. The sphere's plasmon needs ε₁ near −3.5 and a small ε₂.", "From 6.23 eV to 6.55 eV, ε₁ is negative for one polarisation and positive for another, and that is the widest of several such stretches. But to count as hyperbolic it has to be larger in size than ε₂ in both, and no such range is 0.05 eV wide. Within that stretch it comes nearest at 6.32 eV, where ε is −0.14 + 3.9i across c and 0.05 + 4.0i along c."]}, "run_times": {"this_property": ["r²SCAN single point with independent-particle optics (8 atoms, 490 k-points, 245-point k-mesh for the optics, 113 bands, k·p interpolation between the k-points): 76 s on 4 vCPUs (AMD EPYC)."]}}